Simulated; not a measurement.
{"formula": "CsLu(SeO4)2", "space_group": "P-3", "property": "relaxed structure and formation energy", "method": {"name": "r²SCAN", "program": "dft", "known_error": "On oxides and halides in our tests, it missed measured formation enthalpies by 0.07 eV per atom and volumes by 1% on average. Its competing phases and elements may have used any of our builds. Put on one zero, their energies agreed within 0.13 meV per atom in nine of ten, but about one magnetic run in fifty ended in another state."}, "notes": ["A learned potential took the relaxation's first steps, and DFT finished it. No distortion of lower symmetry was looked for, except any that an order of spins or orbitals brings, so the crystal may be unstable against one.", "The hull is built from a list of measured and predicted phases of these elements, in the same method. Most of those were relaxed by a learned potential and then loosely by DFT, which in a few left the potential's cell as it was.", "A label such as O1 counts that element's sites, in the structure's order.", "The formation energy is relative to bcc Cs, hcp Lu (ferromagnetic in r²SCAN, unlike the real metal; the moments lower that metal by about 25 meV per Lu atom), trigonal Se and O₂ molecules.", "Our list of phases has no other structure of this formula, so none was compared.", "The gap in r²SCAN is typically 20 to 30% too narrow, by our tests."], "structure": {"cell": {"a": 5.377, "c": 8.954}, "sites": [["Cs", "1a", 0, 0, 0], ["Lu", "1b", 0, 0, 0.5], ["Se", "2d", "1/3", "2/3", 0.2883], ["O", "2d", "1/3", "2/3", 0.1078], ["O", "6g", 0.0752, 0.3561, 0.352]], "relaxed_in": "r²SCAN", "before_relaxation": {"source": "a guess, made by putting other elements into another crystal's structure, and relaxing or resizing it with learned potentials", "space_group": "P-3", "cell": {"a": 5.392, "c": 8.908}, "sites": [["Cs", "1a", 0, 0, 0], ["Lu", "1b", 0, 0, 0.5], ["Se", "2d", "1/3", "2/3", 0.2866], ["O", "2d", "1/3", "2/3", 0.1051], ["O", "6g", 0.0795, 0.3551, 0.3508]]}}, "values": {"formation_energy_eV_per_atom": -1.691, "energy_above_hull_meV_per_atom": 0, "cohesive_energy_eV_per_atom": 4.42, "band_gap_eV": 4.88, "gap_is_direct": false, "least_direct_gap_eV": 4.9, "density_g_per_cm3": 4.4, "volume_Å3_per_atom": 18.68, "magnetic_order": "none", "dimensions_of_bonding": 3, "is_polar": false, "nearest_neighbours_Å": {"Se–O": 1.62, "Lu–O": 2.19, "Cs–O": 3.25}, "neighbours": {"Cs": "12 O (6 at 3.25 and 6 at 3.60 Å)", "Lu": "6 O at 2.19 Å [LuO₆ octahedron]", "Se": "4 O (1 at 1.62 and 3 at 1.65 Å) [SeO₄ tetrahedron]", "O1": "1 Se at 1.62 Å and 3 Cs at 3.25 Å", "O2": "1 Se at 1.65 Å, 1 Lu at 2.19 Å and 1 Cs at 3.60 Å"}, "lowest_mixture_of_other_formulas": [{"formula": "Lu2(SeO4)3", "space_group": "R-3c", "share_of_atoms": 0.708, "formation_energy_eV_per_atom": -1.696, "structure_is_by_analogy": true}, {"formula": "Cs2SeO4", "space_group": "Pnma", "share_of_atoms": 0.292, "formation_energy_eV_per_atom": -1.561, "structure_is_from": "the Materials Project"}], "energy_above_that_mixture_meV_per_atom": -34}, "notes_on_the_results": {"notes": ["Through its 6 O, Lu shares corners with 6 Se. Through its 4 O, Se shares corners with 3 Lu. That count leaves out Cs.", "The relaxed crystal is itself among the listed phases, one built by analogy with a form of CsAlSe₂O₈.", "No moments survive from a start with parallel spins.", "The band gap is indirect, from a point near k = (0.34, 0.31, 0.12) to Γ. The least direct gap lies at Γ. Here k is in the reciprocal axes of the conventional cell."]}, "run_times": {"relaxation_and_ground_state": ["The learned potential PET-MAD, first guess at the structure, which DFT may not use (12 atoms): 10 s on 4 vCPUs (Intel Xeon).", "r²SCAN single point, 2 runs (12 atoms): 19 s (192 k-points) and 20 s (48 k-points, spin-polarised) on 4 vCPUs (Intel Xeon).", "r²SCAN relaxation (12 atoms, 48 k-points, 7 steps): 15 s on 4 vCPUs (Intel Xeon).", "r²SCAN single point with band energies, 3 runs (12 atoms, 48 k-points): from 11 s (bands at 42 k-points) to 16 s (bands at 19 k-points) on 4 vCPUs (Intel Xeon), summing to 42 s.", "Together these used 7.1 vCPU-minutes."]}}